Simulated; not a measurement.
{"formula": "Cs3KAu2O", "space_group": "Immm", "property": "effective masses", "method": {"name": "r²SCAN without spin–orbit coupling or phonons, as the bare bands' conductivity masses, averaged over each edge's carriers at 300 K", "program": "The DFT code and BoltzTraP2 26.3.1"}, "notes": ["A carrier's mass is the harmonic mean over directions.", "The distance to the next band is the least at one k-point, among the states within 0.1 eV of the edge.", "Spin–orbit coupling on its heavy atoms can change the masses markedly.", "Values are capped at 50 mₑ. A heavier mass is only rough, and the interpolation's noise can make it far too light.", "Coordinates of k are in the reciprocal axes of the conventional cell.", "The remaining notes are on the crystal's structure and ground state.", "In an intermetallic compound, boride, carbide or silicide of a transition metal, the gap in r²SCAN can be too wide as well as too narrow."], "caution": "Some of these results are doubtful; see the notes after them.", "structure": {"cell": {"a": 5.285, "b": 5.765, "c": 18.114}, "sites": [["Cs", "2a", 0, 0, 0], ["Cs", "4j", 0.5, 0, 0.3454], ["K", "2c", 0.5, 0.5, 0], ["Au", "4j", 0.5, 0, 0.1388], ["O", "2d", 0.5, 0, 0.5]], "relaxed_in": "r²SCAN", "starting_structure": "a calculated one from the Alexandria database"}, "values": {"electron_mass_mₑ": 0.55, "electron_masses_by_direction_mₑ": {"along b": 0.33, "along a": 0.52, "along c": 1.8}, "electron_density_of_states_mass_mₑ": 0.92, "effective_density_of_conduction_states_at_300_K_per_cm3": 2.2e+19, "conduction_bottom_at": "near k = (0, 0.5, 0)", "distance_to_the_next_conduction_band_eV": 0.22, "hole_mass_mₑ": 1.1, "hole_masses_by_direction_mₑ": {"along b": 0.38, "along a": 21, "along c": "over 50"}, "hole_density_of_states_mass_mₑ": 4.6, "effective_density_of_valence_states_at_300_K_per_cm3": 2.5e+20, "valence_top_at": "Γ", "distance_to_the_next_valence_band_eV": 0.4}, "ground_state": {"method": "r²SCAN", "program": "dft", "energy_above_hull_meV_per_atom": 43, "magnetic_order": "none"}, "notes_on_the_results": {"notes": ["Holes, whose edge lies at Γ: 0.38 mₑ along b, 20.6 along a and 2400 along c, with a harmonic mean of 1.12. Their density-of-states mass, with all bands and valleys, is 4.62 mₑ. At the edge's own wavevector, the next band lies 0.49 eV lower. Among the states within 0.1 eV of the edge, that vertical distance falls to about 0.40 eV.", "The gap of these bands, 0.49 eV, is well under HSE06's with spin–orbit coupling, 1.20, so their edges may be other states than the real ones, or have other shapes."], "on_the_method": {"known_error": "These bands' gap is far from HSE06's, which our tests don't cover, and a light band's mass can then be off by a factor of two or more."}}, "run_times": {"this_property": ["r²SCAN single point with band energies, 2 runs (7 atoms, 120 k-points): 9 s (bands at 48 k-points) and 9 s (bands at 2 k-points) on 4 vCPUs.", "r²SCAN single point with band energies, 5 runs (7 atoms, 120 k-points): from 6 s (bands at 228 k-points) to 18 s (bands at 320 k-points) on 16 vCPUs, summing to 57 s.", "BoltzTraP2, band interpolation and Boltzmann transport (7 atoms, 4 bands, 741 irreducible k-points): 18 s on 4 vCPUs (Intel Xeon).", "Together these used 18 vCPU-minutes."]}}